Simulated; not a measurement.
{"formula": "Ag2Al2Se3S", "space_group": "C2", "property": "point defect", "of": {"defect": "S on Al's site"}, "method": {"name": "r²SCAN supercell at one k-point, searched from several starting structures in PBEsol, corrected for its size, and set against HSE06's band edges", "program": "VASP 6.6.1, with our DFT code for the band edges and the permittivity, and pydefect 0.10.1 for the correction", "known_error": "This sort of defect wasn't checked systematically, but donors' levels deeper than 0.1 eV were 0.4 eV from measured ones on average, and anion vacancies' 0.6 eV; formation energies were 0.5 eV off for Schottky and Frenkel pairs, nearly all in halides, and a like calculation of neutral oxygen vacancies was 0.8 eV off."}, "notes": ["Charges from +3 to −3 were calculated, in a supercell of 48 atoms whose images lie 10.9 Å apart. There, at one mean-value k-point, away from Γ, VASP relaxed 31 defect structures with PBEsol, and then, with r²SCAN, the best at each charge that the defect held. A relaxation stops, often at its first step in the second functional, once it is predicted to gain under 4 meV more in the first or 8 meV in the second, and that gain is counted. One that runs out of steps may have up to 50 meV left. The size correction (after Kumagai and Oba) uses a static permittivity of 8.0 to 8.5 by axis.", "Only the nearest neighbours are listed, so longer bonds may be left out.", "The remaining notes are on the crystal's structure and ground state.", "r²SCAN puts Cu's and Ag's filled d levels too high, so such a compound's gap is typically 0.6 to 1.1 eV too narrow, and can close."], "caution": "Some of these results are doubtful; see the notes after them.", "values": {"stable_charges": null, "transition_levels": null, "formation_energy_with_fermi_level_at_valence_band_top_eV": null, "formation_energy_with_fermi_level_in_mid_gap_eV": null}, "structure": {"cell": {"a": 12.223, "b": 5.982, "c": 5.883, "beta": 118.28}, "sites": [["Ag", "4c", 0.1158, 0, 0.8415], ["Al", "4c", 0.1233, 0.489, 0.3775], ["Se", "2a", 0, 0.7069, 0], ["Se", "4c", 0.2539, 0.7348, 0.7204], ["S", "2b", 0, 0.296, 0.5]], "relaxed_in": "r²SCAN", "starting_structure": "a calculated one from the Open Quantum Materials Database"}, "ground_state": {"method": "r²SCAN", "program": "our DFT code", "energy_above_hull_meV_per_atom": 3, "magnetic_order": "none"}, "notes_on_the_results": {"notes": ["The band edges are HSE06's, by our DFT code, 2.5 eV apart. Aligned by the mean electrostatic potential, HSE06's valence-band top lies 0.45 eV below r²SCAN's, and its conduction-band bottom 0.11 eV above r²SCAN's, whose gap is 1.94 eV with the supercell's settings. Unless it is said below, a deep level stays put while those edges move, so its depth changes by that edge's shift.", "The defect's levels aren't settled, since at a charge of −3 the whole cell rearranged. Started from the same rearrangement, the perfect supercell gains nothing that matters in PBEsol, so the rearrangement is the defect's own, and reaches too far for this cell.", "The study goes on without counting those runs of the defect, so none of the numbers below is settled. As the Fermi level rises through the gap, the defect's charge goes from +1 to 0, then −1, then −2, then −3. (+1/0) lies 0.58 eV above the valence-band top and 1.92 eV below the conduction-band bottom. (0/−1) lies 1.19 eV above the valence-band top and 1.31 eV below the conduction-band bottom. (−1/−2) lies 2.06 eV above the valence-band top and 0.44 eV below the conduction-band bottom. (−2/−3) lies 2.26 eV above the valence-band top and 0.24 eV below the conduction-band bottom.", "At a charge of +1, it has 3 Se at 2.39 to 2.46 Å and 1 S at 2.60 Å, where Al had 1 S at 2.27 Å and 3 Se at 2.39 Å. At a charge of 0, with one unpaired electron and 67% of the atoms' spin on two Se and one S, it has 3 Se at 2.29 to 2.50 Å, where Al had 1 S at 2.27 Å and 3 Se at 2.39 Å (of which 1 S is now 3.33 Å away), and lies 1.2 Å off the site. At a charge of −1, it has 3 Se at 2.36 to 2.53 Å, where Al had 1 S at 2.27 Å and 3 Se at 2.39 Å (of which 1 S is now 3.26 Å away), and lies 1.0 Å off the site. At a charge of −2, with one unpaired electron and 67% of the atoms' spin on one S and two Se, it has 1 Se at 2.21 Å and 1 Al at 2.32 Å, where Al had 1 S at 2.27 Å and 3 Se at 2.39 Å (of which 2 Se are now 2.98 to 3.02 Å away and 1 S is now 3.52 Å away), and lies 1.6 Å off the site, and one Se atom has moved 1.0 Å away from the defect's site. At a charge of −3, it has 1 Al at 2.22 Å and 1 Se at 2.26 Å, where Al had 1 S at 2.27 Å and 3 Se at 2.39 Å (of which 2 Se are now 3.06 to 3.41 Å away and 1 S is now 3.74 Å away), and lies 1.9 Å off the site, and one Se atom has moved 1.2 Å away from the defect's site.", "Formation energy, not settled: 2.65 eV with the Fermi level in mid-gap (2.13 eV at the valence-band top and 0.72 eV at the conduction-band bottom), under the conditions of growth that favour the defect most, with chemical potentials, counted from the elements at 0 K, of −0.34 eV for S and −2.70 eV for Al, in equilibrium with elemental Se, solid AgAlS₂ from the Materials Project, solid AgAlSe₂ from the Materials Project and solid AgSe₂ (structure by analogy). Under the conditions that favour it least, it costs 1.95 eV more. These energies put the crystal 3 meV per atom above its competing phases of other formulas, which is within the functional's error, so it is taken as level with them, which narrows the chemical potentials' range or fixes them.", "At a charge of 0 the defect can capture an electron from the conduction-band bottom, which frees 1.31 eV. Its luminescence isn't settled, since its levels aren't, so these numbers are only for information. The atoms then move, by 4.2 amu^½ Å in mass-weighted distance, and give 0.34 eV to phonons, so the emission peaks at 0.97 eV. Of that relaxation, 0.08 eV is the correction for the cell's size, mostly for the ions' polarisation beyond it. The motion and its forces are only those within the cell. By the forces that set off that motion, the phonons' mean energy is 27 meV, and so the Huang–Rhys factor is 13. That makes the band 0.22 eV wide at half its height in the cold, and 0.32 eV at 300 K. The two states' parabolas cross 0.70 eV up, which is the classical barrier to capture without light. Any error in HSE06's gap passes into these energies.", "At a charge of −3 at least one starting structure didn't settle, or rearranged the whole cell, and is left out. That near the conduction-band bottom, and at so high a charge, (−2/−3) may not lie in the gap at all, given the error of the correction for the cell's size.", "These further numbers aren't settled. Another state at a charge of −3 isn't counted, since the whole cell rearranged. If it is counted, then by r²SCAN's own states, at +3, +2, +1, 0, −1, −2 and −3, (−1/−3) lies 0.78 eV below the conduction-band bottom."]}, "run_times": {"this_property": ["Our DFT code, r²SCAN single point (8 atoms, 60 k-points): 11 s on 4 vCPUs (AMD EPYC).", "Our DFT code, HSE06 single point with band energies (8 atoms, 60 k-points, bands at 3 k-points): 76 s on 16 vCPUs (AMD EPYC).", "Our DFT code, r²SCAN single point with band energies (8 atoms, 5×5×5 k-mesh, bands at 4 k-points): 15 s on 4 vCPUs (AMD EPYC).", "Our DFT code, r²SCAN DFPT Γ-point phonons, permittivity and Born charges with their ground state (8 atoms, 75 k-points, further k-points of its own for the field's response): 47 s on 16 vCPUs (AMD EPYC).", "pydefect, finite-size charge corrections, 43 runs: 2 to 4 s each on 4 vCPUs (AMD EPYC), summing to 2.1 min.", "Its runs, timed or not, include those on the perfect crystal, and any on an element, but not those behind its hull of competing phases."]}}